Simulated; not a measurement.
{"step": "Ti(cyclo[CCHCHCHCHCH])(C6H6)* → Ti(C6H6)* + cyclo[CCHCHCHCHCH]*", "abbreviations": {"C6H6": "benzene, C6H6"}, "face": "Al₃Ti(110)", "about": "Part of a network of reactions for the thermal atomic layer deposition of Al3Ti on itself. The slab was cut from the crystal at rev-vdW-DF2's lattice (a = 3.833, c = 8.610 Å), and is 8.1 Å thick, with its lowest 57% of atoms held and Al outermost. In rev-vdW-DF2 it had the lowest surface energy of 23 endings of 9 low-index faces that aren't polar, each in its smallest cell, at chemical potentials midway between those of the film's equilibria with its two neighbouring solids. In rev-vdW-DF2's tests of this slab with Cl, CO and an adatom, a finer k-mesh than the energies' moved an energy of adsorption by up to 0.03 eV (1.9%), a wider cell (where the site was the same) by 0.007 eV (0.5%), and more held layers by 0.07 eV (4.5%), where the percentages are of those energies' mean size.", "method": "Plane-wave PAW DFT in our DFT code. rev-vdW-DF2 made the structures and vibrations, from starts that learned potentials proposed, and r²SCAN+rVV10, optB88-vdW and RPBE are single points on those structures. optB88-vdW is close kin to rev-vdW-DF2, so their agreement shows little, and RPBE has no dispersion, so it binds large fragments too weakly. A star marks what is adsorbed. Each fragment is alone in its cell on a clean face, where a film that grows is crowded and rough. Energies are electronic, with no zero-point energy unless they say so. The slab is Al88Ti24, with its lowest 64 atoms held, in a cell of 1.87 nm² by 27.5 Å, with a dipole correction. Its k-mesh is 2×2 shifted for structures and 2×2 shifted for energies, which are extrapolated from a Gaussian smearing of 0.2 eV. Each energy had a search for lower electronic states. rev-vdW-DF2's also tested for a magnet, and the other methods have spin only where it found one. Wavenumbers are with the slab held still, so by the reduced mass the stretch of a bond to one of its atoms is too low, by up to about half where that atom is much the lighter. Reactants and products are each at their lowest found, and apart, from runs that aren't among those timed here. Atoms count as bonded within 1.22 times the sum of their covalent radii plus 0.1 Å, and hollows of different stacking aren't told apart.", "search": "The learned potential PET-MAD began 32 scans, and refined the lowest, which it also tried at 24 other places. Another learned potential climbed from 32 copies of the lowest tops. DFT tried 3 of the lowest paths, and a lower one may exist. Moves between sites and conformers are taken to be faster than the step. One calculator jumped between all these structures, which is the likely cause of any warning on its trajectory's energy.", "known_errors": ["Against 15 barriers of small molecules on Ru, Rh, Ir and NiAl, derived from measurements (three are those of functionals that match molecular beams, one of them RPBE), the mean absolute error was 0.41 eV (46% of the mean size) in rev-vdW-DF2, 0.50 (55%) in r²SCAN+rVV10, 0.35 (39%) in optB88-vdW and 0.16 (18%) in RPBE. On average rev-vdW-DF2 put the 7 from the gas 0.56 eV (77%) too low, the 5 splittings on the surface 0.29 eV (31%) too low and the 3 recombinations 0.28 eV (22%) too high. In rev-vdW-DF2, 29 differences between them of over 0.2 eV (0.87 on average) were 58% off, and 86% had the right sign. So rev-vdW-DF2 missed our pass mark (0.2 eV and 25%, with differences under 50% off and 85% right in sign). RPBE met it. Trends between faces are barely tested. No measured case had a halogen, a precursor or a large ligand, or was on Mo or a silicide.", "In all 26 whole reactions that were checked against tabulated enthalpies (of metal halides, carbonyls and RuO₄), all four methods put the way from the gaseous precursor to the film too far uphill, by a mean 1.6 to 1.9 eV a molecule (47% to 57% of the mean size). Their spread doesn't show this error, and how it's shared among the steps is unknown.", "A random 162 steps were searched again on PET-MAD alone, about three times as hard and from another seed. In rev-vdW-DF2 its top was over 0.1 eV lower (about 14% of a typical barrier) in 24, and that much higher in 11. Only 10 of the lower ones were converged saddles that lead to the products, and those were at most 0.5 eV lower.", "As a test of the program alone, VASP made r²SCAN+rVV10 single points on the same structures for 1099 steps of smaller fragments without spin. Its barriers differed from our DFT code's by a mean 0.004 eV (0.6% of their mean size), and by at most 0.03."], "outcome": "The top is a saddle that was converged on DFT's forces, with a negative curvature along its mode. DFT relaxations from its two sides gave the structures before and after it. Those could stop at 0.05 eV/Å, so either may be a shelf and no true minimum.", "top_above_the_reactants_eV": {"rev-vdW-DF2": 0.1, "r²SCAN+rVV10": 0.08, "optB88-vdW": 0.1, "RPBE": 0.0, "range": "0.10 eV, of values near zero (0.02 eV without RPBE)"}, "reaction_energy_eV": {"rev-vdW-DF2": -0.35, "r²SCAN+rVV10": -0.42, "optB88-vdW": -0.33, "RPBE": -0.68, "range": "0.35 eV, 79% of their mean size (0.09 eV without RPBE)", "signs": "agree"}, "rates": {"about": "By transition-state theory, at kT/h over the highest in free energy of the top and the two sides, with no tunnelling, diffusion or count of equivalent paths. Where two fragments meet, a constant is per site, and is to be multiplied by both coverages. The adsorbate's atoms vibrate harmonically on a rigid slab, with imaginary modes and those under 50 cm⁻¹ raised to that, which understates the entropy of what is loosely bound.", "°C": [200, 300, 400], "forward": {"rev-vdW-DF2_zero_point_change_to_the_top_eV": 0.0, "rev-vdW-DF2_prefactor_over_the_top_at_300_°C_per_s": "4.0e+12", "log10_rate_constant_per_s": {"rev-vdW-DF2": [11.5, 11.7, 11.9], "r²SCAN+rVV10": [11.7, 11.9, 12.0], "optB88-vdW": [11.5, 11.7, 11.9], "RPBE": [12.6, 12.6, 12.6], "range": [1.1, 0.9, 0.7], "range_without_RPBE": [0.2, 0.2, 0.1]}}, "backward": {"rev-vdW-DF2_zero_point_change_to_the_top_eV": -0.02, "rev-vdW-DF2_prefactor_over_the_top_at_300_°C_per_s": "1.4e+12", "log10_rate_constant_per_s": {"rev-vdW-DF2": [7.5, 8.3, 8.9], "r²SCAN+rVV10": [7.0, 7.9, 8.5], "optB88-vdW": [7.7, 8.5, 9.0], "RPBE": [5.0, 6.3, 7.1], "range": [2.7, 2.2, 1.9], "range_without_RPBE": [0.7, 0.6, 0.5]}}}, "in_rev-vdW-DF2": {"apart": {"Ti(cyclo[CCHCHCHCHCH])(C6H6)*": "Ti to 4 Al and 1 Ti; C to 1 Al (×2)", "Ti(C6H6)*": "Ti to 5 Al", "cyclo[CCHCHCHCHCH]*": "C to 2 Al"}, "along_the_path": {"before": {"eV_against_the_top_on_the_structures_mesh": -0.08, "parting_Ti1–C14_Å": 2.48, "bonded": "Ti to 5 Al; C to 1 Al"}, "top": {"eV_against_the_top_on_the_structures_mesh": 0.0, "parting_Ti1–C14_Å": 3.03, "bonded": "Ti to 5 Al; C to 1 Al"}, "after": {"eV_against_the_top_on_the_structures_mesh": -0.27, "parting_Ti1–C14_Å": 3.96, "bonded": "Ti to 5 Al; C to 2 Al; C to 1 Al"}}, "at_the_top": {"bonds_to_the_slab_Å": {"Ti1–Al(s)": [2.73, 2.85, 2.85, 2.87, 2.88], "C14–Al(s)": [2.04]}, "own_bonds_Å": {"Ti1–C2": 2.34, "Ti1–C4": 2.39, "C2–C4": 1.41, "Ti1–C6": 2.36, "C4–C6": 1.42, "Ti1–C8": 2.35, "C6–C8": 1.44, "Ti1–C10": 2.37, "C8–C10": 1.41, "Ti1–C12": 2.33, "C2–C12": 1.42, "C10–C12": 1.41, "C14–C15": 1.42, "C15–C17": 1.39, "C17–C19": 1.4, "C19–C21": 1.39, "C14–C23": 1.42, "C21–C23": 1.4}, "bader_charge_e": -0.34, "bader_charges_e": {"Ti1": 1.09, "C2": -0.14, "C4": -0.11, "C6": -0.24, "C8": -0.15, "C10": -0.11, "C12": -0.14, "C14": -0.71, "C15": -0.04, "C17": -0.03, "C19": -0.02, "C21": -0.03, "C23": -0.12}, "work_function_eV": {"clean": 4.31, "with_it": 3.77}, "largest_move_of_a_slab_atom_Å": 0.19, "wavenumbers_cm-1": "75i 41 48 52 69 88 112 117 146 155 166 199 288 324 328 348 373 386 413 576 588 602 607 625 693 705 740 793 803 833 834 870 890 909 946 948 971 974 980 994 996 1001 1032 1055 1100 1120 1130 1148 1172 1273 1307 1319 1361 1402 1413 1416 1441 1445 1463 1531 1550 3012 3029 3034 3066 3073 3090 3093 3103 3110 3113 3134", "structure_Å": "Ti1 0.00 0.00 1.45; C2 -1.52 0.22 3.21; H3 -2.53 -0.18 3.29; C4 -1.31 1.53 2.74; H5 -2.15 2.13 2.38; C6 0.01 2.04 2.62; H7 0.16 3.10 2.37; C8 1.14 1.27 3.06; H9 2.13 1.70 3.06; C10 0.89 0.01 3.64; H11 1.73 -0.60 3.99; C12 -0.41 -0.53 3.68; H13 -0.57 -1.54 4.07; C14 0.34 -2.98 1.92; C15 -0.57 -3.75 2.68; H16 -1.61 -3.83 2.36; C17 -0.17 -4.43 3.83; H18 -0.89 -5.04 4.38; C19 1.15 -4.33 4.29; H20 1.46 -4.86 5.19; C21 2.07 -3.56 3.58; H22 3.10 -3.47 3.92; C23 1.68 -2.91 2.40; H24 2.42 -2.31 1.85; Al(s) -0.02 -0.01 -1.28; Al(s) 0.26 2.48 0.00; Al(s) -0.33 -2.49 0.06; Al(s) -2.38 -0.77 0.09; Al(s) 2.35 0.82 0.08"}}, "notes": ["Whatever has over nine atoms other than H is in a wider cell than the rest. Each energy is taken against its own cell's clean slab."], "run_times": ["a search for a fragment's poses with the learned potential PET-MAD (136 atoms): 1,447 s on 16 vCPUs (Intel Xeon).", "a search for a step's saddles with the learned potential PET-MAD (136 atoms): 2,194 s on 16 vCPUs (Intel Xeon).", "rev-vdW-DF2 search for a saddle and its ends in our DFT code, with the learned potential PET-MAD choosing the steps, 2 runs (136 atoms): 840 to 911 s each on 16 vCPUs (AMD EPYC, Intel Xeon).", "rev-vdW-DF2 relaxation of a slab in our DFT code (112 atoms): 39 s on 16 vCPUs (AMD EPYC).", "rev-vdW-DF2 single point on a slab in our DFT code, with a search for lower electronic states, 3 runs (112 to 136 atoms): 21 to 246 s each on 16 vCPUs (AMD EPYC).", "r²SCAN+rVV10 single point on a slab in our DFT code, with a search for lower electronic states, 2 runs (112 to 136 atoms): 121 to 128 s each on 16 vCPUs (AMD EPYC).", "optB88-vdW single point on a slab in our DFT code, with a search for lower electronic states, 2 runs (112 to 136 atoms): 41 to 44 s each on 16 vCPUs (AMD EPYC).", "RPBE single point on a slab in our DFT code, with a search for lower electronic states, 2 runs (112 to 136 atoms): 27 to 31 s each on 16 vCPUs (AMD EPYC).", "searches for saddles and their ends with a learned potential, and not DFT (136 atoms): 10 s on one shared H100.", "rev-vdW-DF2 force constants of an adsorbate by finite differences in our DFT code, 4 runs (136 atoms): 735 to 1,133 s each on 16 vCPUs (AMD EPYC, Intel Xeon)."]}